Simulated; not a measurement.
{"material": "amorphous SiO₂/largely crystalline HfO₂ with an oxide layer of 75% Ta and 25% Zr", "family": "dipole layers between amorphous silica and largely crystalline hafnia", "design": {"dopant": "Zr", "codopant": "Ta", "share": 75}, "added_cations_1e14_per_cm2": {"Ta": 5.44, "Zr": 1.81}, "method": "Learned potentials made this structure. NEP89 quenched the two films, and PET-MAD relaxed them, and then, with every mass set to 25 u, melted the middle of the stack at 5000 K, held it at 3200 K for 4.5 ps, cooled it to 1400 K in 9 ps and then to 100 K, and relaxed it. r²SCAN at 500 eV (PAW, Γ point, dipole correction) then relaxed it for up to 12 steps, towards 0.12 eV/Å. Atoms tagged 0 stayed where the potentials put them, and those tagged 2 moved as one body. The undoped stacks' and crystalline oxides' values were calculated beforehand in the DFT code, with the same PAW files. A threshold shift is the vacuum step of a blank, which is the same stack with a layer of HfO₂, less this stack's.", "check_against_measurements": "This method missed its check: for six elements, differences between mean shifts were 0.32 V off, where 0.25 was allowed and predicting no change gives 0.44. That supports a large change's direction, and not its size. The other quantities are unchecked. No measured shift was compared for Zr.", "limits": "There is no silicon channel, gate metal or fixed charge, and the layer was put at the interface by hand. The potentials have no explicit long-range electrostatics. PET-MAD's energies favour large dipoles more than r²SCAN's do, so it probably exaggerates differences between layers. The slab's free faces can set its gap. The melt's height is fixed by an assumed volume for each oxide, which the added thickness mostly repeats.", "note": "This is one small glass. Its step scatters from glass to glass by 0.6 to 1.2 V, depending on the layer, so only the mean of many is a prediction. A state's shares are as the DFT code divides it among the atoms, and another division would give other shares.", "zero_of_the_shifts": "The blank only adds HfO₂ to HfO₂, which should shift nothing, yet its vacuum step lies 0.26 ± 0.05 V from that of the stack with no layer, for an unknown cause. So the zero of these shifts is unsure by about that much, and those from the blank were mostly more negative than the measured ones. This layer's mean shift is negative from the blank and positive from the stack with no layer, so the calculation doesn't show which way it moves a threshold.", "threshold_shift_of_all_cells_V": {"mean": -0.092, "standard_error": 0.071, "cells": 126, "mean_from_the_stack_with_no_layer": 0.18}, "r2SCAN": {"vacuum_step_hafnia_less_silica_eV": -1.415, "slab_gap_eV": 3.113, "highest_filled_state_shares": {"O": 0.95, "Si": 0.05, "Hf": 0.0, "Ta": 0.0, "Zr": 0.0}, "lowest_empty_state_shares": {"O": 0.36, "Si": 0.0, "Hf": 0.12, "Ta": 0.5, "Zr": 0.03}, "threshold_shift_V": 0.868, "largest_force_left_eV_per_angstrom": 0.102, "dopants": {"Ta": {"effective_coordination_number": 5.02, "oxygen_bond_angstrom": 1.933, "share_of_its_oxygens_on_Si": 0.38, "share_of_its_oxygens_on_Hf": 0.38}, "Zr": {"effective_coordination_number": 5.16, "oxygen_bond_angstrom": 2.086, "share_of_its_oxygens_on_Si": 0.45, "share_of_its_oxygens_on_Hf": 0.55}}, "Si_O_Si_bridges": 41, "oxygens_on_one_Si": 14, "O_O_bonds": 0}, "structure_from_the_learned_potentials": {"cell_angstrom": [10.5, 10.5, 30.0], "elements": "O O Si Si O O O O O Si O O O Si Si Si O O Si O Si O O Si O Si O Si O O O O O O O Si Si O Si O Si Si Si O O O Si Si O Si O O O O Si O O Si O O O O O O Si O O O O O Si O Hf O O O O Hf Hf Hf O O O O O Hf O Hf O Hf O O O O Hf Hf O O Hf O O O Hf Hf Hf O O O O Hf O O Hf O O Hf Hf O O O O O O O O Hf O Hf O O O O Hf O O O Hf Hf O Hf O O Hf O O O O Ta Zr O O Ta O Zr O O O O Ta O O O O O O Ta Ta O Ta O O", "tags": "010111000101001111101011001110110110000000100001010000011011101101010011221212221111212121112222121211121222112221121122122111121112122122211212111111111111111111111111111", "positions_angstrom": [[4.548, 9.423, 6.422], [9.782, 3.39, 9.716], [1.286, 8.733, 9.032], [0.24, 1.852, 10.04], [4.685, 4.815, 15.403], [3.818, 1.84, 11.14], [8.358, 1.677, 8.593], [8.595, 7.397, 7.886], [8.01, 4.345, 7.698], [4.256, 5.565, 10.188], [7.079, 8.586, 5.933], [9.762, 0.698, 10.632], [4.397, 6.359, 8.809], [4.321, 5.8, 7.313], [6.769, 7.587, 15.329], [5.068, 1.886, 16.793], [9.046, 8.627, 10.241], [8.08, 4.44, 11.726], [9.408, 4.787, 10.896], [0.946, 1.65, 8.575], [9.387, 7.353, 9.282], [2.76, 8.645, 8.344], [5.777, 1.175, 9.682], [5.04, 5.46, 13.966], [8.089, 6.135, 5.707], [7.242, 4.876, 6.353], [2.53, 3.96, 12.446], [4.681, 2.474, 9.893], [5.981, 6.748, 14.206], [6.336, 0.711, 5.451], [2.922, 6.315, 10.86], [3.892, 4.037, 9.943], [6.229, 2.314, 7.49], [0.083, 1.214, 16.009], [4.025, 7.214, 17.374], [0.662, 1.818, 6.964], [0.393, 9.435, 6.357], [3.767, 2.085, 8.425], [6.037, 2.273, 5.892], [2.039, 2.406, 6.388], [8.977, 3.139, 8.162], [6.831, 1.205, 8.491], [10.017, 9.64, 11.082], [0.237, 0.528, 6.058], [6.647, 10.227, 7.87], [4.456, 2.57, 5.752], [3.451, 2.866, 7.007], [9.078, 9.292, 14.179], [1.895, 8.942, 5.915], [2.635, 2.396, 12.033], [9.952, 2.892, 6.879], [6.951, 3.549, 5.381], [3.434, 4.455, 7.289], [9.718, 8.455, 5.764], [8.378, 7.651, 6.299], [6.095, 3.264, 10.579], [1.224, 2.215, 11.216], [3.227, 8.516, 6.77], [9.698, 9.334, 12.65], [9.011, 2.936, 14.82], [2.769, 1.656, 13.446], [3.613, 6.975, 6.442], [6.32, 1.97, 15.722], [5.644, 5.78, 11.031], [6.135, 9.835, 6.372], [8.944, 5.93, 9.883], [0.512, 7.299, 9.208], [8.289, 0.202, 14.361], [0.296, 9.447, 7.97], [5.799, 5.492, 6.747], [6.427, 4.432, 11.594], [1.07, 9.408, 10.515], [1.501, 0.126, 23.089], [5.336, 8.88, 22.61], [8.414, 0.214, 17.109], [0.132, 0.13, 24.562], [3.649, 9.118, 18.869], [9.338, 1.876, 24.19], [1.5, 7.126, 23.088], [9.338, 8.875, 24.192], [1.401, 3.066, 15.086], [9.146, 3.813, 20.495], [3.612, 5.279, 18.848], [1.256, 10.358, 21.018], [5.381, 7.129, 24.568], [7.661, 7.071, 19.032], [8.192, 0.126, 24.618], [5.091, 5.328, 20.579], [2.613, 1.876, 22.806], [10.331, 5.391, 20.498], [6.396, 8.721, 18.838], [9.161, 7.895, 17.645], [0.133, 7.129, 24.563], [8.192, 3.627, 24.617], [4.085, 8.875, 24.193], [6.749, 7.126, 23.094], [9.128, 9.869, 19.436], [0.085, 5.382, 22.605], [2.36, 0.138, 19.436], [7.861, 1.877, 22.806], [5.83, 4.328, 13.108], [6.793, 1.931, 19.226], [10.436, 10.087, 17.41], [1.5, 3.626, 23.089], [5.118, 8.922, 20.532], [8.192, 7.126, 24.619], [5.381, 0.128, 24.567], [7.861, 5.377, 22.805], [3.99, 3.636, 20.754], [5.088, 1.925, 20.517], [7.863, 8.876, 22.806], [5.381, 3.628, 24.568], [4.085, 5.376, 24.194], [8.717, 2.85, 17.364], [1.337, 3.999, 20.789], [4.085, 1.875, 24.195], [7.327, 0.035, 18.848], [6.5, 7.097, 20.878], [0.086, 8.881, 22.606], [5.335, 5.381, 22.611], [0.791, 0.916, 18.534], [0.132, 3.628, 24.561], [2.94, 3.627, 24.617], [8.979, 5.461, 18.544], [1.053, 3.541, 17.741], [7.833, 3.686, 19.127], [6.479, 3.73, 20.928], [6.75, 0.125, 23.095], [9.146, 7.178, 20.445], [1.268, 7.165, 20.925], [6.029, 8.922, 15.861], [2.94, 0.126, 24.617], [2.651, 7.244, 19.046], [0.085, 1.881, 22.604], [2.614, 8.877, 22.802], [3.967, 7.158, 20.558], [9.337, 5.376, 24.191], [6.749, 3.627, 23.094], [5.334, 1.882, 22.61], [2.438, 3.64, 19.221], [4.034, 0.156, 20.82], [2.94, 7.126, 24.616], [10.438, 8.808, 20.559], [2.613, 5.377, 22.804], [0.239, 5.146, 11.691], [1.296, 7.189, 13.506], [1.524, 10.182, 13.99], [10.432, 3.337, 16.238], [4.294, 9.196, 16.754], [2.031, 10.005, 16.507], [1.109, 8.789, 18.841], [1.994, 1.199, 15.11], [10.21, 9.104, 15.347], [5.076, 5.427, 17.185], [6.554, 10.482, 20.848], [6.411, 5.348, 18.922], [3.502, 8.522, 15.015], [5.044, 3.307, 17.578], [8.139, 1.564, 15.676], [10.001, 5.216, 15.947], [3.688, 1.477, 16.015], [8.111, 8.033, 14.516], [3.357, 1.875, 19.134], [3.644, 6.015, 13.386], [0.992, 5.941, 18.75], [10.329, 6.467, 17.288], [2.043, 5.754, 12.393], [6.812, 6.604, 16.69], [1.665, 8.505, 14.843], [5.369, 0.478, 17.632], [1.276, 7.338, 16.467]]}, "structure_after_r2SCAN": {"cell_angstrom": [10.5, 10.5, 30.0], "elements": "O O Si Si O O O O O Si O O O Si Si Si O O Si O Si O O Si O Si O Si O O O O O O O Si Si O Si O Si Si Si O O O Si Si O Si O O O O Si O O Si O O O O O O Si O O O O O Si O Hf O O O O Hf Hf Hf O O O O O Hf O Hf O Hf O O O O Hf Hf O O Hf O O O Hf Hf Hf O O O O Hf O O Hf O O Hf Hf O O O O O O O O Hf O Hf O O O O Hf O O O Hf Hf O Hf O O Hf O O O O Ta Zr O O Ta O Zr O O O O Ta O O O O O O Ta Ta O Ta O O", "tags": "010111000101001111101011001110110110000000100001010000011011101101010011221212221111212121112222121211121222112221121122122111121112122122211212111111111111111111111111111", "positions_angstrom": [[4.548, 9.423, 6.422], [9.798, 3.367, 9.713], [1.286, 8.733, 9.032], [0.249, 1.818, 10.04], [4.812, 4.657, 15.336], [3.906, 1.856, 11.146], [8.358, 1.677, 8.593], [8.595, 7.397, 7.886], [8.01, 4.345, 7.698], [4.273, 5.563, 10.187], [7.079, 8.586, 5.933], [9.767, 0.677, 10.655], [4.397, 6.359, 8.809], [4.321, 5.8, 7.313], [6.947, 7.324, 15.228], [5.257, 1.64, 16.747], [9.048, 8.614, 10.241], [8.102, 4.399, 11.695], [9.434, 4.751, 10.875], [0.946, 1.65, 8.575], [9.388, 7.341, 9.28], [2.76, 8.645, 8.344], [5.784, 1.16, 9.685], [5.109, 5.312, 13.888], [8.089, 6.135, 5.707], [7.242, 4.876, 6.353], [2.521, 3.837, 12.525], [4.708, 2.477, 9.855], [6.124, 6.556, 14.076], [6.336, 0.711, 5.451], [2.935, 6.272, 10.88], [3.897, 4.033, 9.964], [6.229, 2.314, 7.49], [0.3, 0.998, 15.973], [4.266, 6.979, 17.328], [0.662, 1.818, 6.964], [0.393, 9.435, 6.357], [3.767, 2.085, 8.425], [6.037, 2.273, 5.892], [2.039, 2.406, 6.388], [8.977, 3.139, 8.162], [6.831, 1.205, 8.491], [10.037, 9.608, 11.08], [0.237, 0.528, 6.058], [6.647, 10.227, 7.87], [4.456, 2.57, 5.752], [3.451, 2.866, 7.007], [9.23, 9.09, 14.171], [1.895, 8.942, 5.915], [2.676, 2.308, 12.026], [9.952, 2.892, 6.879], [6.951, 3.549, 5.381], [3.434, 4.455, 7.289], [9.718, 8.455, 5.764], [8.378, 7.651, 6.299], [6.165, 3.319, 10.368], [1.282, 2.131, 11.183], [3.227, 8.516, 6.77], [9.816, 9.224, 12.641], [9.261, 2.72, 14.803], [2.812, 1.459, 13.376], [3.613, 6.975, 6.442], [6.533, 1.817, 15.721], [5.675, 5.775, 11.011], [6.135, 9.835, 6.372], [8.973, 5.909, 9.88], [0.512, 7.299, 9.208], [8.426, -0.019, 14.406], [0.296, 9.447, 7.97], [5.799, 5.492, 6.747], [6.46, 4.4, 11.492], [1.087, 9.408, 10.507], [1.757, -0.09, 23.045], [5.592, 8.664, 22.566], [8.64, 0.023, 17.1], [0.389, -0.087, 24.518], [3.875, 8.882, 18.824], [9.594, 1.659, 24.145], [1.757, 6.91, 23.044], [9.594, 8.658, 24.148], [1.699, 2.856, 15.169], [9.409, 3.574, 20.466], [3.832, 5.065, 18.823], [1.489, 10.14, 20.973], [5.637, 6.912, 24.524], [7.904, 6.853, 19.031], [8.449, -0.091, 24.573], [5.33, 5.104, 20.536], [2.869, 1.66, 22.761], [10.591, 5.151, 20.461], [6.632, 8.495, 18.805], [9.358, 7.663, 17.616], [0.39, 6.912, 24.518], [8.449, 3.41, 24.572], [4.342, 8.658, 24.149], [7.006, 6.91, 23.05], [9.343, 9.627, 19.416], [0.342, 5.165, 22.56], [2.571, -0.098, 19.383], [8.117, 1.66, 22.761], [5.813, 4.168, 12.969], [7.004, 1.723, 19.163], [10.634, 9.844, 17.394], [1.757, 3.41, 23.044], [5.345, 8.699, 20.491], [8.448, 6.909, 24.574], [5.638, -0.089, 24.522], [8.118, 5.161, 22.76], [4.252, 3.403, 20.711], [5.324, 1.676, 20.482], [8.12, 8.659, 22.762], [5.638, 3.411, 24.524], [4.341, 5.159, 24.15], [8.951, 2.625, 17.343], [1.614, 3.788, 20.746], [4.342, 1.658, 24.15], [7.55, -0.185, 18.808], [6.756, 6.872, 20.842], [0.343, 8.664, 22.561], [5.591, 5.164, 22.566], [1.002, 0.687, 18.484], [0.389, 3.411, 24.516], [3.197, 3.41, 24.572], [9.196, 5.232, 18.512], [1.235, 3.352, 17.782], [8.078, 3.463, 19.118], [6.741, 3.517, 20.882], [7.006, -0.091, 23.05], [9.403, 6.936, 20.416], [1.528, 6.952, 20.89], [6.237, 8.653, 15.827], [3.197, -0.091, 24.572], [2.886, 7.011, 19.004], [0.342, 1.664, 22.559], [2.87, 8.66, 22.758], [4.223, 6.935, 20.511], [9.593, 5.159, 24.146], [7.006, 3.41, 23.05], [5.591, 1.665, 22.566], [2.708, 3.399, 19.178], [4.264, -0.085, 20.783], [3.196, 6.909, 24.571], [10.677, 8.579, 20.526], [2.869, 5.16, 22.759], [0.277, 5.06, 11.662], [1.322, 7.016, 13.527], [1.701, 9.945, 13.966], [10.68, 3.105, 16.242], [4.516, 8.964, 16.698], [2.194, 9.766, 16.476], [1.323, 8.568, 18.808], [2.182, 0.963, 15.081], [10.37, 8.896, 15.334], [5.285, 5.188, 17.118], [6.778, 10.286, 20.804], [6.642, 5.126, 18.87], [3.689, 8.288, 14.99], [5.112, 3.065, 17.514], [8.35, 1.384, 15.671], [10.256, 4.972, 15.922], [3.933, 1.129, 15.921], [8.295, 7.791, 14.437], [3.586, 1.624, 19.115], [3.709, 5.9, 13.366], [1.207, 5.759, 18.724], [10.534, 6.236, 17.26], [2.084, 5.639, 12.397], [7.001, 6.297, 16.541], [1.844, 8.296, 14.846], [5.592, 0.247, 17.596], [1.48, 7.13, 16.463]]}, "run_times": ["melt and quench of 2 cells with the learned potential PET-MAD, 64 runs (171 atoms): 2,105 to 7,622 s each on 4 vCPUs (AMD EPYC, Intel Xeon).", "r²SCAN relaxation, 127 runs (171 atoms): 131 to 678 s each on 16 vCPUs (AMD EPYC, Intel Xeon).", "HSE06 single point, 4 runs (171 atoms): 549 to 724 s each on 16 vCPUs (AMD EPYC)."]}